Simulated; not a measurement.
{"formula": "YTiSbO6", "space_group": "P-31c", "property": "orbital make-up of the electronic states", "method": {"name": "r²SCAN, with Löwdin's projections of the states", "program": "our DFT code", "known_error": "In our tests on 61 crystals, our DFT code and VASP agreed within 0.05 eV on a centre and 1 point on a share nine times in ten, but another choice of orbitals often changes a share by 10 to 60% of itself, and typically moves a centre by 0.1 eV, or by 0.3 for an early metal's d and 0.7 for a metal's p."}, "notes": ["Our DFT code projects the states on free atoms' orbitals, made orthogonal by Löwdin's method, and our own script averages over energy, so counts and shares are approximate.", "A shell's centre is the mean energy of the middle 80% of its filled states, over all its element's atoms, and its marks are the means around their 10% and 90% points. Its count includes its share of the bonds, so a formally empty shell has one too.", "What a shell has below the lowest energy that is counted, as in the 2s bands of N, O and F, is left out, so its count can be short.", "Energies are from the valence-band top, and states are counted down to −12 eV, or −17 for Sb 5s. A shell may have gaps between its marks, so its centre is a mean and needn't be a level. Weight in a distant band can pull a mark far out, and the centre too.", "The shares of the highest filled and the lowest empty state are means over any states that are degenerate with them. Those within 0.3 eV can differ, since a flatter band nearby can outweigh that state.", "The rest of the states lies in shells that aren't named, such as most elements' outer s, or in no orbital, as between the atoms. Most metals' empty p shells aren't projected on, so their neighbours' counts and shares take in part of that weight.", "The d shell of Y is wide enough to take in part of the neighbours' states, so its weight in the filled states can be too high.", "These states are calculated without spin–orbit coupling, which would split Sb 5p.", "The remaining notes are on the crystal's structure and ground state.", "In a wide-gap oxide of Ti, V, Nb, Ta, Mo or W, the gap in r²SCAN is typically 0 to 15% below the measured edge of absorption, by our tests."], "values": {"filled_shells": {"Y 4d": {"electrons_per_atom": 1.0, "centre_eV": -2.5, "lower_mark_eV": -4.6, "upper_mark_eV": -0.8}, "Ti 3d": {"electrons_per_atom": 1.9, "centre_eV": -2.77, "lower_mark_eV": -4.5, "upper_mark_eV": -1.1}, "Sb 5s": {"electrons_per_atom": 0.6, "centre_eV": -7.24, "lower_mark_eV": -7.3, "upper_mark_eV": -6.3}, "Sb 5p": {"electrons_per_atom": 1.0, "centre_eV": -4.21, "lower_mark_eV": -4.6, "upper_mark_eV": -2.6}, "O 2p": {"electrons_per_atom": 5.0, "centre_eV": -1.91, "lower_mark_eV": -4.4, "upper_mark_eV": -0.3}}, "shares_within_0.3_eV_of_the_valence_band_top_percent": {"O 2p": 96, "Y 4d": 1, "Ti 3d": 1, "the rest": 1}, "shares_within_0.3_eV_of_the_conduction_band_bottom_percent": {"Ti 3d": 73, "O 2p": 13, "Sb 5s": 9, "Y 4d": 3, "the rest": 3}, "shares_of_the_highest_filled_state_percent": {"O 2p": 98, "Ti 3d": 1, "the rest": 1}, "shares_of_the_lowest_empty_state_percent": {"Ti 3d": 72, "Sb 5s": 11, "O 2p": 9, "the rest": 7}}, "structure": {"cell": {"a": 5.17, "c": 9.718}, "sites": [["Y", "2b", 0, 0, 0], ["Ti", "2c", "1/3", "2/3", 0.25], ["Sb", "2d", "2/3", "1/3", 0.25], ["O", "12i", 0.002, 0.3626, 0.1392]], "relaxed_in": "r²SCAN", "starting_structure": "a calculated one from the Alexandria database"}, "ground_state": {"method": "r²SCAN", "program": "our DFT code", "energy_above_hull_meV_per_atom": 20, "magnetic_order": "none"}, "run_times": {"this_property": ["Our DFT code, r²SCAN single point with density of states (18 atoms, 108 k-points, 1,014-point k-mesh for the density of states): 16 s on 16 vCPUs (AMD EPYC)."]}}